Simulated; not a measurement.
{"formula": "Sr3P14", "space_group": "P2_1/c", "property": "elastic stiffness", "method": {"name": "r²SCAN, from the stresses under strains of about 1% with the atoms relaxed, at 0 K", "program": "dft", "known_error": "In our tests of r²SCAN on semiconductors and insulators without moments, the bulk modulus was typically 6% from the measured one (167 crystals), and the shear modulus 4%, mostly too high (57)."}, "notes": ["The constants are the independent ones, in Voigt's notation, with x along a and y in the plane of a and b.", "The first three moduli are a polycrystal's, as Hill's means of Reuss's and Voigt's bounds, and they give the sound speeds and the Debye temperature. The hydrostatic bulk modulus is a single crystal's, in the limit of zero pressure. The minimum conductivity is Cahill's estimate of what vibrations alone would carry in the same solid fully disordered, at high temperature, and isn't the crystal's.", "An elastically stable crystal can still have unstable vibrations.", "The remaining notes are on the crystal's structure and ground state.", "The gap in r²SCAN is typically 20 to 30% too narrow, by our tests."], "structure": {"cell": {"a": 6.386, "b": 12.804, "c": 11.782, "beta": 122.72}, "sites": [["Sr", "2a", 0, 0, 0], ["Sr", "4e", 0.1954, 0.1578, 0.3872], ["P", "4e", 0.0273, 0.1472, 0.6461], ["P", "4e", 0.2454, 0.2273, 0.1376], ["P", "4e", 0.2526, 0.0021, 0.684], ["P", "4e", 0.2792, 0.0822, 0.859], ["P", "4e", 0.3796, 0.7079, 0.7287], ["P", "4e", 0.3888, 0.6758, 0.5485], ["P", "4e", 0.4266, 0.5516, 0.8186]], "relaxed_in": "r²SCAN", "starting_structure": "a calculated one from the Materials Project"}, "values": {"bulk_modulus_GPa": 24.8, "shear_modulus_GPa": 14.9, "young_modulus_GPa": 37.2, "poisson_ratio": 0.25, "elastically_stable": true, "elastic_constants_GPa": {"C11": 51.0, "C12": 17.5, "C13": 15.6, "C22": 47.1, "C23": 16.0, "C33": 32.3, "C44": 15.6, "C55": 15.6, "C66": 18.3, "C15": -0.2, "C25": 4.8, "C35": -1.2, "C46": 1.6}, "density_g_per_cm3": 2.85, "hydrostatic_bulk_modulus_GPa": 24.2, "bulk_modulus_bounds_GPa": [24.2, 25.4], "shear_modulus_bounds_GPa": [14.4, 15.3], "universal_anisotropy_index": 0.37, "bulk_over_shear_modulus": 1.67, "young_moduli_along_x_y_z_GPa": [41.0, 35.2, 24.4], "linear_compressibilities_along_x_y_z_per_TPa": [9.5, 10.7, 21.0], "longitudinal_sound_speed_km_per_s": 3.95, "transverse_sound_speed_km_per_s": 2.28, "mean_sound_speed_km_per_s": 2.53, "debye_temperature_K": 262, "minimum_lattice_thermal_conductivity_W_per_m_K": 0.57}, "ground_state": {"method": "r²SCAN", "program": "dft", "energy_above_hull_meV_per_atom": 3, "magnetic_order": "none"}, "run_times": {"this_property": ["r²SCAN relaxation in a fixed cell for the elastic constants, 9 runs (34 atoms, 36 k-points): from 27 s (4 steps) to 68 s (6 steps) on 16 vCPUs (AMD EPYC), summing to 6.8 min."]}}